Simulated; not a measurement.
{"formula": "C3H11N11O3", "space_group": "P-1", "property": "spin–orbit splittings at the band edges", "method": {"name": "r²SCAN with spin–orbit coupling", "program": "dft", "known_error": "In our tests on 11 semiconductors with no atom heavier than tellurium, r²SCAN's split-off energies were typically 5% under the measured ones (in Carrier and Wei, arXiv:cond-mat/0403409), while its gaps are usually too narrow, and its spin splittings have had only one test against measurement (Sakano et al., arXiv:1205.3005)."}, "notes": ["The bands, and so the gap, were made self-consistent with spin–orbit coupling, with no atom moved.", "The crystal has an inversion, which with time reversal keeps every level twofold, so no band's spins are split.", "Coordinates of k are in the reciprocal axes of the conventional cell.", "The remaining notes are on the crystal's structure and ground state.", "In a crystal of molecules, the gap in r²SCAN+rVV10 was typically 35 to 45% narrower than by G₀W₀ in our tests."], "structure": {"cell": {"a": 6.318, "b": 8.886, "c": 9.81, "alpha": 106.39, "beta": 99.76, "gamma": 102.27}, "sites": [["C", "2i", 0.0197, 0.1773, 0.1289], ["C", "2i", 0.2484, 0.4785, 0.6012], ["C", "2i", 0.3578, 0.1591, 0.665], ["H", "2i", 0.0469, 0.0683, 0.2854], ["H", "2i", -0.0166, 0.7414, 0.1381], ["H", "2i", 0.1313, 0.4421, 0.9865], ["H", "2i", 0.0955, 0.3784, 0.5614], ["H", "2i", 0.2743, 0.7865, 0.9537], ["H", "2i", 0.2851, 0.9125, 0.8422], ["H", "2i", 0.2675, 0.5431, 0.5231], ["H", "2i", 0.304, 0.2668, 0.0756], ["H", "2i", 0.256, 0.5637, 0.7077], ["H", "2i", 0.3996, 0.0353, 0.2248], ["H", "2i", 0.4204, 0.2069, 0.3484], ["O", "2i", 0.1443, 0.8322, 0.353], ["O", "2i", 0.2116, 0.8405, 0.5802], ["O", "2i", 0.4417, 0.4133, 0.6122], ["N", "2i", 0.033, 0.3281, 0.9672], ["N", "2i", 0.1225, 0.104, 0.2118], ["N", "2i", 0.1399, 0.2627, 0.0635], ["N", "2i", 0.1979, 0.8404, 0.8892], ["N", "2i", 0.2092, 0.911, 0.4868], ["N", "2i", 0.273, 0.0722, 0.5215], ["N", "2i", 0.3564, 0.1418, 0.2401], ["N", "2i", 0.3949, 0.1266, 0.7908], ["N", "2i", 0.4344, 0.324, 0.703], ["N", "2i", 0.4809, 0.6079, 0.1525], ["N", "2i", 0.4941, 0.2723, 0.8983]], "relaxed_in": "r²SCAN+rVV10", "starting_structure": "a measured one from the Crystallography Open Database"}, "values": {"r²SCAN_gap_without_the_coupling_eV": 3.38, "r²SCAN_gap_with_the_coupling_eV": 3.38, "valence_top_at": "Γ", "conduction_bottom_at": "near k = (0.46, 0.04, −0.31)", "valence_spin_splitting_meV": 0, "valence_spin_splitting_coefficient_α_eV_Å": 0, "conduction_spin_splitting_meV": 0, "conduction_spin_splitting_coefficient_α_eV_Å": 0}, "ground_state": {"method": "r²SCAN+rVV10", "program": "dft", "energy_above_hull_meV_per_atom": 435, "magnetic_order": "none"}, "notes_on_the_results": {"notes": ["Without the coupling, neither edge is a threefold level that lies clear of the other bands, so no split-off energy is given.", "The remaining notes are on the crystal's structure and ground state.", "Its volume ends 7% smaller than in the measured structure from which it began. The calculation leaves out thermal and zero-point expansion."]}, "run_times": {"this_property": ["r²SCAN single point, 2 runs (56 atoms): 10 s (24 k-points) and 64 s (96 k-points) on 16 vCPUs (Intel Xeon).", "r²SCAN single point with band energies, 2 runs (56 atoms, 24 k-points): 7 s (bands at 23 k-points) and 13 s (bands at 68 k-points) on 16 vCPUs (AMD EPYC).", "r²SCAN+SOC single point with band energies (56 atoms, 24 k-points, with a search for the band edges over many further k-points): 1.8 min on 16 vCPUs (Intel Xeon).", "Together these used 53 vCPU-minutes."]}}